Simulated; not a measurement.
{"formula": "SrCu2GeS4", "space_group": "I-42m", "property": "effective masses", "method": {"name": "r²SCAN without spin–orbit coupling or phonons, as the bare bands' conductivity masses, averaged over each edge's carriers at 300 K", "program": "The DFT code and BoltzTraP2 26.3.1"}, "notes": ["A carrier's mass is the harmonic mean over directions.", "The distance to the next band is the least at one k-point, among the states within 0.1 eV of the edge.", "Coordinates of k are in the reciprocal axes of the conventional cell.", "The remaining notes are on the crystal's structure and ground state.", "r²SCAN puts Cu's and Ag's filled d levels too high, so such a compound's gap is typically 0.6 to 1.1 eV too narrow, and can close."], "caution": "Some of these results are doubtful; see the notes after them.", "structure": {"cell": {"a": 6.269, "c": 8.293}, "sites": [["Sr", "2a", 0, 0, 0], ["Cu", "4d", 0, 0.5, 0.25], ["Ge", "2b", 0, 0, 0.5], ["S", "8i", 0.201, 0.201, 0.3407]], "relaxed_in": "r²SCAN", "starting_structure": "a calculated one from the Materials Project"}, "values": {"electron_mass_mₑ": 0.52, "electron_masses_by_direction_mₑ": {"in the ab plane": 0.53, "along c": 0.51}, "electron_density_of_states_mass_mₑ": 0.51, "effective_density_of_conduction_states_at_300_K_per_cm3": 9.2e+18, "conduction_bottom_at": "zone-boundary point k = (0, 0, 1)", "distance_to_the_next_conduction_band_eV": 1.61, "hole_mass_mₑ": 0.89, "hole_masses_by_direction_mₑ": {"in the ab plane": 0.88, "along c": 0.9}, "hole_density_of_states_mass_mₑ": 1.0, "effective_density_of_valence_states_at_300_K_per_cm3": 2.6e+19, "valence_top_at": "zone-boundary point k = (0, 0, 1)", "distance_to_the_next_valence_band_eV": 0.71}, "ground_state": {"method": "r²SCAN", "program": "dft", "energy_above_hull_meV_per_atom": 48, "magnetic_order": "none"}, "notes_on_the_results": {"notes": ["The gap of these bands, 1.13 eV, is well under HSE06's with spin–orbit coupling, 1.97, so their edges may be other states than the real ones, or have other shapes.", "The remaining notes are on the crystal's structure and ground state.", "The crystal lies 48 meV per atom above another structure of this formula, one from the Materials Project in space group P3_221."], "on_the_method": {"known_error": "These bands' gap is far from HSE06's, which our tests don't cover, and a light band's mass can then be off by a factor of two or more."}}, "run_times": {"this_property": ["r²SCAN single point with band energies, 2 runs (8 atoms, 75 k-points): 7 s (bands at 3 k-points) and 10 s (bands at 40 k-points) on 4 vCPUs (AMD EPYC).", "r²SCAN single point with band energies, 4 runs (8 atoms, 75 k-points): from 9 s (bands at 198 k-points) to 19 s (bands at 320 k-points) on 16 vCPUs (AMD EPYC), summing to 52 s.", "BoltzTraP2, band interpolation and Boltzmann transport (8 atoms, 3 bands, 424 irreducible k-points): 12 s on 4 vCPUs (AMD EPYC).", "Together these used 16 vCPU-minutes."]}}